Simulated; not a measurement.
{"formula": "SrTiO3", "space_group": "Imma", "property": "elastic stiffness", "method": {"name": "r²SCAN, from the stresses under small strains with the atoms relaxed, at 0 K", "program": "dft", "known_error": "In our tests of r²SCAN on semiconductors and insulators without moments, the bulk modulus was typically 6% from the measured one (167 crystals), and the shear modulus 4%, mostly too high (57)."}, "notes": ["The remaining notes are on the crystal's structure and ground state.", "The gap in r²SCAN is typically 20 to 30% too narrow, by our tests."], "caution": "Some of these results are doubtful; see the notes after them.", "structure": {"cell": {"a": 5.522, "b": 7.805, "c": 5.53}, "sites": [["Sr", "4e", 0, 0.25, 0.5003], ["Ti", "4a", 0, 0, 0], ["O", "4e", 0, 0.25, 0.0228], ["O", "8g", 0.25, 0.5115, 0.25]], "relaxed_in": "r²SCAN", "starting_structure": "a calculated one from the Open Quantum Materials Database"}, "values": {"bulk_modulus_GPa": null, "shear_modulus_GPa": null, "young_modulus_GPa": null, "poisson_ratio": null, "elastically_stable": null, "elastic_constants_GPa": null, "density_g_per_cm3": 5.11}, "measured": ["The measured bulk modulus is 177 GPa, by resonant ultrasound spectroscopy, on a single crystal, for the crystal whose published structure has space group Pm-3m (Theuss et al., arXiv:2303.03473, 2023).", "The measured isotropic shear modulus is 112.8 GPa, at room temperature, by pulse-echo ultrasonics, on a polycrystal, for the crystal whose published structure has space group Pm-3m (Carpenter et al., American Mineralogist, 2007).", "The measured isotropic Young's modulus is 285 GPa, at room temperature, for the crystal whose published structure has space group Pm-3m (quoted by Cordero et al., arXiv:2212.11564, 2022).", "Crystals usually soften as they warm, so a modulus that is measured at room temperature tends to lie below the true one at 0 K.", "Measured on SrTiO3 (perovskite, Pm-3m): density 5.12 g/cm³ (from unit-cell volume).", "Measured on SrTiO3 (cubic perovskite, Pm-3m): density 5.14 g/cm³.", "Measured on SrTiO3 (Pm-3m): density 5.13 g/cm³ (synthetic)."], "ground_state": {"method": "r²SCAN", "program": "dft", "energy_above_hull_meV_per_atom": 0, "magnetic_order": "none"}, "notes_on_the_results": {"notes": ["Two cells with opposite strains lie on average 0.14 meV per atom lower than they would if their stress were linear in the strain, so the stresses give no reliable elastic constants. That happens where the structure is a shallow saddle at 0 K, so that a small strain of either sign tips its atoms off their places.", "A linear fit to the stresses all the same gives, in GPa, C₁₁ = 347, C₁₂ = 102, C₁₃ = 103, C₂₂ = 331, C₂₃ = 122, C₃₃ = 329, C₄₄ = 121, C₅₅ = 86.2, C₆₆ = 112 (atoms relaxed under strains of about 1%, x along a and y in the plane of a and b). Hill's mean of those gives a bulk modulus of 184 GPa and a shear modulus of 108 GPa. These numbers may be far off, and don't count as results.", "The remaining notes are on the crystal's structure and ground state.", "The crystal's relaxation began in space group Pnma with 20 atoms in the primitive cell, and ended within 0.03 Å of the higher symmetry of space group Imma."]}, "run_times": {"this_property": ["r²SCAN relaxation in a fixed cell for the elastic constants, 6 runs (10 atoms, 144 k-points): from 7 s (3 steps) to 10 s (6 steps) on 16 vCPUs (AMD EPYC), summing to 50 s.", "r²SCAN relaxation in a fixed cell for the elastic constants (10 atoms, 144 k-points, 1 step): 8 s on 4 vCPUs (AMD EPYC).", "Together these used 14 vCPU-minutes."]}}